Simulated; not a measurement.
{"series": "Guests put into the same voids of amorphous Ta₃₉Al₁₄N₄₇, in which only the guest changes", "guest": "Ir", "host": "amorphous Ta₃₉Al₁₄N₄₇", "what": "One extra Ir atom, put in turn into each cell's roomiest void and the roomiest that lies 4.5 Å or more from that, and the lowest way that was found out of the place in which it comes to rest. That can be the site of a host atom, which it has pushed away. These are single hops, often uphill or with neighbours moving too, and not a path across the film.", "method": "Plane-wave PAW DFT in our DFT code, in neutral cells at the host's own lattice, with a Gaussian smearing of 0.1 eV and no vibrational terms. r²SCAN relaxed the atoms to about 0.025 eV/Å, and ran climbing-image elastic bands to 0.06, at the one k-point (¼, ¼, ¼) and without the program's default test that a top has only one unstable direction. Its energies are single points with a search for lower electronic states, on a shifted 2×2×2 mesh, with a smooth cutoff centred on 570 eV, and are extrapolated to no smearing. PBEsol and RPBE have the same structures, scaled to the host's volume in that functional, with no relaxation or search of their own, so a very low barrier can come out negative. They start from r²SCAN's state, or for a foreign guest from V to Ni afresh, with a moment on it.", "search": "The learned potential PET-MAD-S 1.6 let the guest fall, up to six times, to any lower state that it found within 2 Å or behind a barrier under 0.3 eV. It then pulled it in up to 16 directions until it rested in a well 2 Å or more away, and relaxed up to six of those paths. r²SCAN ran up to four of the lowest. From r²SCAN's start, another learned potential then made bands to up to 32 points around the guest, and r²SCAN ran up to three of the lowest. Where r²SCAN met a lower start, both searches proposed again from there, for up to six rounds in all. r²SCAN's lowest band from the last start that moves the guest 1.8 Å or more is given, with any that ends in a well preferred. In 1 of the voids a like guest's result pointed to a much lower path or site, so its path, or its whole structure with this guest in its place, was tried too, with more rounds from any lower start. ", "definitions": "The solution energy is the cell's with the guest, less the host's and that of an atom of the guest's element. Where the host relaxed to a lower state once the guest was taken out, that state is the reference (host_settled_by_eV). The barrier is the path's top over its start, and the top over the element is the sum of those two. Any settling of the glass along the path counts in its top and end. An element's reference is its crystal, relaxed in each functional: face-centred cubic Ir. A rate is (kT/h) exp(−barrier/kT), with that prefactor assumed, for a guest that is already at the start. It ignores the hop back, and so is no rate of diffusion. Neighbours lie within 0.45 Å of the sum of the two covalent radii. Charges and volumes are Bader's, and are null where the program warned of unstable basins at or beside the guest, and for Be, whose charges proved erratic. Moments are Hirshfeld's, and in a host that is otherwise no magnet a small one on the cell alone may be an artefact. atoms_near lists those within 3.6 Å of the guest, by their x, y and z from it in Å. band is at the one k-point, and gives each image's distance of the guest from its start in Å, and its energy in eV. Of the other bands, an unfinished one was usually stopped as too high, so its top is no saddle, and one to no well ends under 0.05 eV below its top. band's_warnings are the program's own codes. estimated_change_at_a_relaxed_volume_eV comes from the pressures and the bulk modulus, and isn't included in any value.", "lab_check": "This missed its check. It rests on three loose measurements of Cu's activation energy, with a mark of 25% on average. The last probably includes the energy of solution, and our mean top over the element is 58% under it. We found no value that we could use for amorphous Ta–N, Ta–Si–N, Ti–Si–N, W–N or a carbide. In 32 scored cases in metallic glasses the same barrier was on average 53% off, and too low in all. So these single hops' barriers and rates shouldn't be taken for those of long-range diffusion. No solution energy was checked.", "known_errors": "Sites differ, so in nitrides and carbides a case's mean solution energy has a standard error of about 0.24 eV (34% of its typical size), and its mean barrier one of 0.23 eV (18%). In other hosts those are 0.16 eV (26%) and 0.18 eV (16%). A missed path leaves a barrier too high, and a missed site leaves a solution energy too high and usually its barrier too low. A settling of the glass that no run exposed counts as binding, and leaves a solution energy too low. The later rounds of the search lowered the first round's top by over 0.1 eV in 161 of 791 voids. In 5% of hops the motion across the top is chiefly the host's, so the barrier of the guest's own step may differ. In 15 cases, a search twice as hard from another seed moved 90 solution energies by a mean of 0.24 eV (31% of their mean size): 22 down and 14 up by over 0.1 eV, and at worst by 2.0. It moved 88 barriers by a mean of 0.29 eV (22% of their mean size): 22 down and 24 up by over 0.1 eV, and at worst by 2.5. It moved those 15 cases' mean barriers by a mean of 0.16 eV (12% of their mean size). Going from the one k-point to the mesh moved 1309 barriers of voids and vacancies by a mean of 0.05 eV (5% of their mean size), and a 3×3×3 mesh then moved 16 voids' barriers by a mean of 0.02 eV (1% of their mean size). VASP's r²SCAN, on the same structures, differed from 23 barriers by a mean of 0.005 eV (0.5% of their mean size). The test of a top's order left 13 voids' barriers unchanged, 12 of them in metallic glasses. Three more, in trial cells of nitrides, gave no comparison, as the repeat found a lower start. No larger cell was tried.", "the_host": {"cells": "3 periodic cells with no surface, chosen from four or five for a low energy and no strong Bragg peak, though so small a cell can be partly ordered or demixed. Learned potentials quenched them from the melt (NEP89, under 1 GPa, at about 500 and 600 K/ps; PET-MAD-S 1.6 at about 200 K/ps), with springs to keep hot anions from pairing. The learned PET-MAD-S 1.6 annealed each briefly and kept whichever of 430 or more local disturbances, swaps of unlike atoms among them, lowered it, and r²SCAN relaxed it to about zero stress. Such a glass can still settle further, and a deposited film can be more porous, less pure or crystalline.", "atoms_in_a_cell": {"Al": 16, "N": 52, "Ta": 44}, "in_r²SCAN_without_spin": {"density_g_cm3": 11.05, "one_cell's_rough_bulk_modulus_GPa": 220, "states_at_the_Fermi_level_per_eV_and_atom": 0.23}}, "over_the_voids": {"solution_energy_eV": {"count": 6, "r²SCAN's_range": [-1.44, 2.96], "r²SCAN's_standard_error": 0.69, "methods'_agreement_beyond_0.05_eV": {"on_each_member's_sign": {"agree": 6, "disagree": 0}, "on_each_pair's_order": {"agree": 14, "disagree": 1}}}, "barrier_eV": {"count": 6, "r²SCAN's_range": [0.85], "r²SCAN's_standard_error": 0.53, "methods'_agreement_beyond_0.05_eV": {"on_each_member's_sign": {"agree": 6, "disagree": 0}, "on_each_pair's_order": {"agree": 13, "disagree": 0, "too_close_to_tell": 2}}}, "top_over_the_element_eV": {"count": 6, "r²SCAN's_range": [3.82], "r²SCAN's_standard_error": 0.44, "methods'_agreement_beyond_0.05_eV": {"on_each_member's_sign": {"agree": 6, "disagree": 0}, "on_each_pair's_order": {"agree": 13, "disagree": 1, "too_close_to_tell": 1}}}}, "voids": [{"cell": 1, "solution_energy_eV": {"r²SCAN": 1.53, "PBEsol": 1.3, "RPBE": 1.59}, "end_over_start_eV": {"PBEsol": -0.32, "RPBE": -0.29}, "log10_of_the_hop's_rate_per_s": {"100 °C": {"r²SCAN": -1.6, "PBEsol": -1.7, "RPBE": 2.3, "spread": 4.0}, "400 °C": {"r²SCAN": 5.1, "PBEsol": 5.1, "RPBE": 7.3, "spread": 2.2}}, "in_r²SCAN": {"start's_distance_from_the_void_Å": 1.0, "at_the_start": {"neighbours": {"Al": {"count": 2, "shortest_Å": 2.42, "mean_Å": 2.71}, "N": {"count": 2, "shortest_Å": 2.23, "mean_Å": 2.3}, "Ta": {"count": 6, "shortest_Å": 2.61, "mean_Å": 2.87}}, "charge_e": -1.39, "volume_Å³": 22.2, "moment_μB": 0.0}, "host_atoms_displaced_over_1_Å_at_the_start": {"N": 1}, "rise_in_the_cell's_pressure_on_insertion_GPa": 1.04, "estimated_change_at_a_relaxed_volume_eV": {"solution_energy": -0.02, "barrier": -0.13}, "at_the_top": {"neighbours": {"Al": {"count": 1, "shortest_Å": 2.42, "mean_Å": 2.42}, "Ta": {"count": 7, "shortest_Å": 2.32, "mean_Å": 2.87}}, "charge_e": -1.99, "volume_Å³": 25.3, "moment_μB": 0.0}, "moving_most_across_the_top": "N, 3.4 Å from the guest", "at_the_end": {"neighbours": {"Al": {"count": 1, "shortest_Å": 2.45, "mean_Å": 2.45}, "N": {"count": 1, "shortest_Å": 2.18, "mean_Å": 2.18}, "Ta": {"count": 8, "shortest_Å": 2.55, "mean_Å": 2.88}}, "charge_e": null, "moment_μB": 0.0}, "jump_Å": 2.4, "neighbours_left_behind": 5, "other_atoms_that_moved_over_1_Å": ["Ta 1.9", "Al 1.5"], "band": [[0.0, 0.0], [0.2, 0.28], [0.2, 0.91], [0.2, 0.64], [0.4, 0.89], [1.1, 1.03], [1.3, 1.09], [1.7, 0.61], [2.0, 0.41], [2.4, 0.33], [2.4, 0.07]], "other_bands'_tops_eV": ["1.24", "1.44 (unfinished)", "1.44 (unfinished)"], "moved_with_spin": false, "rise_in_the_cell's_pressure_from_start_to_top_GPa": 1.85}}, {"cell": 1, "solution_energy_eV": {"r²SCAN": 2.96, "PBEsol": 2.7, "RPBE": 2.9}, "barrier_eV": {"r²SCAN": 0.85, "PBEsol": 0.94, "RPBE": 0.73}, "top_over_the_element_eV": {"r²SCAN": 3.82, "PBEsol": 3.64, "RPBE": 3.64}, "end_over_start_eV": {"r²SCAN": 0.62, "PBEsol": 0.58, "RPBE": 0.42}, "log10_of_the_hop's_rate_per_s": {"100 °C": {"r²SCAN": 1.4, "PBEsol": 0.3, "RPBE": 3.0, "spread": 2.7}, "400 °C": {"r²SCAN": 6.8, "PBEsol": 6.1, "RPBE": 7.6, "spread": 1.5}}, "in_r²SCAN": {"start's_distance_from_the_void_Å": 0.5, "at_the_start": {"neighbours": {"Al": {"count": 3, "shortest_Å": 2.35, "mean_Å": 2.65}, "N": {"count": 3, "shortest_Å": 2.0, "mean_Å": 2.19}, "Ta": {"count": 4, "shortest_Å": 2.45, "mean_Å": 2.79}}, "charge_e": -0.56, "volume_Å³": 18.3, "moment_μB": 0.0}, "host_atoms_displaced_over_1_Å_at_the_start": {}, "rise_in_the_cell's_pressure_on_insertion_GPa": 1.85, "estimated_change_at_a_relaxed_volume_eV": {"solution_energy": -0.06, "barrier": -0.08}, "at_the_top": {"neighbours": {"Al": {"count": 4, "shortest_Å": 2.42, "mean_Å": 2.77}, "N": {"count": 3, "shortest_Å": 2.21, "mean_Å": 2.28}, "Ta": {"count": 3, "shortest_Å": 2.37, "mean_Å": 2.72}}, "charge_e": -0.71, "volume_Å³": 19.9, "moment_μB": 0.0, "atoms_near": "N -0.18 1.30 -1.78; N -0.91 -0.35 2.03; N 1.52 -1.72 0.59; Ta 1.92 1.12 0.81; Al -1.61 1.72 -0.57; Al 1.57 0.63 -2.01; N -1.34 -2.39 -0.10; Ta -0.56 1.73 2.21; Al 0.45 -2.88 -0.36; Ta 0.93 -1.13 2.55; Al -2.39 -1.40 -1.32; N 0.81 2.88 0.97; N -2.93 0.46 -1.13; Al -0.78 0.24 -3.20; N -2.51 1.98 1.24; N 2.61 -0.01 2.34; N 0.99 -0.66 -3.31; Ta -1.98 -2.08 2.11"}, "moving_most_across_the_top": "the guest", "at_the_end": {"neighbours": {"Al": {"count": 3, "shortest_Å": 2.31, "mean_Å": 2.63}, "N": {"count": 2, "shortest_Å": 2.16, "mean_Å": 2.25}, "Ta": {"count": 3, "shortest_Å": 2.44, "mean_Å": 2.53}}, "charge_e": -1.56, "volume_Å³": 22.8, "moment_μB": 0.0}, "jump_Å": 2.79, "neighbours_left_behind": 7, "other_atoms_that_moved_over_1_Å": [], "band": [[0.0, 0.0], [0.3, 0.43], [0.7, 0.83], [1.1, 0.67], [1.5, 0.7], [2.0, 0.7], [2.6, 0.66], [2.8, 0.21], [3.1, -0.23], [2.9, 0.21], [2.8, 0.62]], "band's_warnings": ["neb_end_point"], "other_bands'_tops_eV": ["0.83", "0.96", "0.96", "0.99 (unfinished)", "1.26 (unfinished)"], "moved_with_spin": false, "rise_in_the_cell's_pressure_from_start_to_top_GPa": 0.91}}, {"cell": 2, "doubts": ["Some of these results are doubtful; see the notes after them."], "solution_energy_eV": {"r²SCAN": -1.2, "PBEsol": -1.08, "RPBE": -1.01}, "log10_of_the_hop's_rate_per_s": {"100 °C": {"r²SCAN": -15.1, "PBEsol": -12.9, "RPBE": -13.7, "spread": 2.2}, "400 °C": {"r²SCAN": -2.4, "PBEsol": -1.1, "RPBE": -1.6, "spread": 1.3}}, "host_settled_by_eV": {"r²SCAN": 0.33}, "in_r²SCAN": {"start's_distance_from_the_void_Å": 2.7, "at_the_start": {"neighbours": {"Al": {"count": 1, "shortest_Å": 2.39, "mean_Å": 2.39}, "N": {"count": 1, "shortest_Å": 2.2, "mean_Å": 2.2}, "Ta": {"count": 7, "shortest_Å": 2.52, "mean_Å": 2.8}}, "charge_e": null, "moment_μB": 0.0, "atoms_near": "N 0.14 -2.12 0.56; Al -0.39 -0.36 -2.33; Ta -1.79 0.26 1.76; Ta -0.25 2.34 -1.14; Ta 2.46 0.46 -0.77; Ta 0.89 -0.89 2.33; Ta -1.68 -2.29 -0.61; Ta 1.11 -2.40 -1.49; Ta -3.03 0.29 -1.20; N -0.95 -1.24 3.01; N 3.21 0.60 1.03; N 3.00 -1.57 -0.83"}, "host_atoms_displaced_over_1_Å_at_the_start": {"N": 3, "Ta": 2}, "rise_in_the_cell's_pressure_on_insertion_GPa": 1.7, "estimated_change_at_a_relaxed_volume_eV": {"solution_energy": -0.07, "barrier": 0.07}, "at_the_top": {"neighbours": {"Al": {"count": 3, "shortest_Å": 2.58, "mean_Å": 2.84}, "N": {"count": 1, "shortest_Å": 2.47, "mean_Å": 2.47}, "Ta": {"count": 5, "shortest_Å": 2.49, "mean_Å": 2.89}}, "charge_e": -1.32, "volume_Å³": 24.6, "moment_μB": 0.0}, "moving_most_across_the_top": "the guest", "at_the_end": {"neighbours": {"Al": {"count": 2, "shortest_Å": 2.58, "mean_Å": 2.59}, "N": {"count": 1, "shortest_Å": 2.51, "mean_Å": 2.51}, "Ta": {"count": 5, "shortest_Å": 2.55, "mean_Å": 2.8}}, "charge_e": -1.34, "volume_Å³": 23.4, "moment_μB": 0.0}, "jump_Å": 3.33, "neighbours_left_behind": 7, "other_atoms_that_moved_over_1_Å": ["N 1.3"], "band": [[0.0, 0.0], [0.4, 0.45], [0.8, 1.25], [1.3, 1.37], [1.5, 1.29], [1.8, 1.21], [2.0, 1.24], [2.1, 1.49], [2.5, 1.88], [3.0, 2.11], [3.3, 1.98]], "other_bands'_tops_eV": ["2.27", "2.28 (unfinished)", "2.83 (unfinished)", "2.83 (unfinished)"], "moved_with_spin": false, "rise_in_the_cell's_pressure_from_start_to_top_GPa": -1.33}, "notes_on_the_results": {"doubts": ["The host settled by 0.3 eV around this guest, so its cell is no longer quite the one that other guests met."]}}, {"cell": 2, "doubts": ["Some of these results are doubtful; see the notes after them."], "solution_energy_eV": {"r²SCAN": 0.73, "PBEsol": 0.5, "RPBE": 0.66}, "barrier_eV": {"r²SCAN": 2.11, "PBEsol": 2.13, "RPBE": 2.12}, "top_over_the_element_eV": {"r²SCAN": 2.85, "PBEsol": 2.63, "RPBE": 2.77}, "end_over_start_eV": {"r²SCAN": 0.78, "PBEsol": 0.63, "RPBE": 0.87}, "log10_of_the_hop's_rate_per_s": {"100 °C": {"r²SCAN": -15.7, "PBEsol": -15.9, "RPBE": -15.7, "spread": 0.2}, "400 °C": {"r²SCAN": -2.7, "PBEsol": -2.8, "RPBE": -2.7, "spread": 0.1}}, "host_settled_by_eV": {"r²SCAN": 0.62}, "in_r²SCAN": {"start's_distance_from_the_void_Å": 2.8, "at_the_start": {"neighbours": {"Al": {"count": 3, "shortest_Å": 2.69, "mean_Å": 2.86}, "N": {"count": 1, "shortest_Å": 2.11, "mean_Å": 2.11}, "Ta": {"count": 6, "shortest_Å": 2.56, "mean_Å": 2.73}}, "charge_e": -1.34, "volume_Å³": 21.3, "moment_μB": 0.0}, "host_atoms_displaced_over_1_Å_at_the_start": {"N": 4}, "rise_in_the_cell's_pressure_on_insertion_GPa": 1.43, "estimated_change_at_a_relaxed_volume_eV": {"solution_energy": -0.01, "barrier": 0.02}, "at_the_top": {"neighbours": {"Al": {"count": 1, "shortest_Å": 2.9, "mean_Å": 2.9}, "N": {"count": 1, "shortest_Å": 2.13, "mean_Å": 2.13}, "Ta": {"count": 6, "shortest_Å": 2.4, "mean_Å": 2.87}}, "charge_e": -1.22, "volume_Å³": 24.1, "moment_μB": 0.0}, "moving_most_across_the_top": "the guest", "at_the_end": {"neighbours": {"N": {"count": 2, "shortest_Å": 2.04, "mean_Å": 2.08}, "Ta": {"count": 8, "shortest_Å": 2.54, "mean_Å": 2.86}}, "charge_e": -0.74, "volume_Å³": 20.4, "moment_μB": 0.0}, "jump_Å": 2.44, "neighbours_left_behind": 6, "other_atoms_that_moved_over_1_Å": ["Ta 1.9"], "band": [[0.0, 0.0], [0.1, 0.14], [0.0, 0.08], [0.3, 0.16], [0.4, 1.53], [0.4, 0.89], [0.4, 1.3], [0.4, 1.16], [0.9, 1.71], [1.5, 2.13], [2.4, 0.81]], "band's_warnings": ["neb_end_point"], "other_bands'_tops_eV": ["2.66", "2.30 (unfinished)", "2.64 (unfinished)", "2.65 (unfinished)", "3.28 (unfinished)", "3.71 (unfinished)"], "moved_with_spin": false, "rise_in_the_cell's_pressure_from_start_to_top_GPa": -0.62}, "notes_on_the_results": {"doubts": ["The host settled by 0.6 eV around this guest, so its cell is no longer quite the one that other guests met."]}}, {"cell": 3, "took_the_site_of_a_host_atom": "Ta", "solution_energy_eV": {"r²SCAN": -1.44, "PBEsol": -0.63, "RPBE": -1.3}, "barrier_eV": {"PBEsol": 4.25, "RPBE": 3.97}, "top_over_the_element_eV": {"PBEsol": 3.61, "RPBE": 2.67}, "end_over_start_eV": {"PBEsol": 4.02, "RPBE": 3.66}, "log10_of_the_hop's_rate_per_s": {"100 °C": {"r²SCAN": -47.9, "PBEsol": -44.5, "RPBE": -40.7, "spread": 7.2}, "400 °C": {"r²SCAN": -20.5, "PBEsol": -18.7, "RPBE": -16.6, "spread": 3.9}}, "in_r²SCAN": {"start's_distance_from_the_void_Å": 3.6, "at_the_start": {"neighbours": {"Al": {"count": 1, "shortest_Å": 2.45, "mean_Å": 2.45}, "Ta": {"count": 9, "shortest_Å": 2.63, "mean_Å": 2.83}}, "charge_e": -2.31, "volume_Å³": 23.7, "moment_μB": 0.0}, "host_atoms_displaced_over_1_Å_at_the_start": {"Al": 1, "N": 2, "Ta": 5}, "rise_in_the_cell's_pressure_on_insertion_GPa": 2.72, "estimated_change_at_a_relaxed_volume_eV": {"solution_energy": -0.14, "barrier": -0.18}, "at_the_top": {"neighbours": {"Al": {"count": 1, "shortest_Å": 2.9, "mean_Å": 2.9}, "Ta": {"count": 9, "shortest_Å": 2.55, "mean_Å": 2.94}}, "charge_e": -1.55, "volume_Å³": 22.9, "moment_μB": 0.0}, "moving_most_across_the_top": "the guest", "at_the_end": {"neighbours": {"N": {"count": 1, "shortest_Å": 2.5, "mean_Å": 2.5}, "Ta": {"count": 9, "shortest_Å": 2.55, "mean_Å": 2.86}}, "charge_e": -1.4, "volume_Å³": 21.5, "moment_μB": 0.0}, "jump_Å": 2.22, "neighbours_left_behind": 5, "other_atoms_that_moved_over_1_Å": ["Ta 1.6", "N 1.2", "Al 1.2"], "band": [[0.0, 0.0], [0.1, -0.04], [0.1, 0.16], [0.2, 0.63], [0.2, 1.17], [0.4, 1.97], [0.5, 2.31], [0.7, 2.74], [1.2, 3.78], [1.7, 4.37], [2.2, 4.13]], "other_bands'_tops_eV": ["3.72 (to no well)", "4.96 (unfinished)", "6.05 (unfinished)", "6.74 (unfinished)"], "moved_with_spin": false, "rise_in_the_cell's_pressure_from_start_to_top_GPa": 1.36}}, {"cell": 3, "took_the_site_of_a_host_atom": "Al", "solution_energy_eV": {"r²SCAN": -0.36, "PBEsol": -0.46, "RPBE": -0.29}, "barrier_eV": {"r²SCAN": 1.8, "PBEsol": 1.81, "RPBE": 1.7}, "top_over_the_element_eV": {"r²SCAN": 1.44, "PBEsol": 1.36, "RPBE": 1.42}, "end_over_start_eV": {"r²SCAN": -0.34, "RPBE": -0.26}, "log10_of_the_hop's_rate_per_s": {"100 °C": {"r²SCAN": -11.4, "PBEsol": -11.6, "RPBE": -10.1, "spread": 1.5}, "400 °C": {"r²SCAN": -0.3, "PBEsol": -0.4, "RPBE": 0.4, "spread": 0.8}}, "in_r²SCAN": {"start's_distance_from_the_void_Å": 3.0, "at_the_start": {"neighbours": {"Al": {"count": 2, "shortest_Å": 2.38, "mean_Å": 2.44}, "N": {"count": 1, "shortest_Å": 2.14, "mean_Å": 2.14}, "Ta": {"count": 5, "shortest_Å": 2.68, "mean_Å": 2.78}}, "charge_e": -1.97, "volume_Å³": 25.2, "moment_μB": 0.0}, "host_atoms_displaced_over_1_Å_at_the_start": {"Al": 3}, "rise_in_the_cell's_pressure_on_insertion_GPa": 1.04, "estimated_change_at_a_relaxed_volume_eV": {"solution_energy": -0.02, "barrier": -0.02}, "at_the_top": {"neighbours": {"Al": {"count": 2, "shortest_Å": 2.36, "mean_Å": 2.37}, "N": {"count": 1, "shortest_Å": 2.13, "mean_Å": 2.13}, "Ta": {"count": 6, "shortest_Å": 2.71, "mean_Å": 3.02}}, "charge_e": null, "moment_μB": 0.0}, "moving_most_across_the_top": "Al, 2.4 Å from the guest", "at_the_end": {"neighbours": {"Al": {"count": 4, "shortest_Å": 2.39, "mean_Å": 2.54}, "Ta": {"count": 7, "shortest_Å": 2.76, "mean_Å": 3.04}}, "charge_e": null, "moment_μB": 0.0}, "jump_Å": 2.72, "neighbours_left_behind": 4, "other_atoms_that_moved_over_1_Å": ["Al 2.8", "Al 1.7"], "band": [[0.0, 0.0], [0.0, 0.04], [0.5, 0.27], [0.7, 0.34], [0.9, 0.94], [1.4, 1.46], [1.7, 1.76], [2.1, 0.95], [2.4, 0.01], [2.7, -0.11], [2.7, -0.38]], "other_bands'_tops_eV": ["1.79", "2.17 (unfinished)", "2.17 (unfinished)", "2.17 (unfinished)", "3.08 (unfinished)"], "moved_with_spin": false, "rise_in_the_cell's_pressure_from_start_to_top_GPa": 0.36}}], "run_times": ["a search for paths on the learned potential PET-MAD-S 1.6 (113 atoms): 7,881 s on 16 vCPUs (AMD EPYC).", "r²SCAN relaxations and elastic bands in our DFT code, for a guest in a void, 20 runs (113 atoms): 56 to 164 s each on one H200.", "searches for saddles and their ends with a learned potential, and not DFT, 11 runs (113 atoms): 43 to 190 s each on one shared H100.", "searches for lower electronic states, and single points in r²SCAN, PBEsol and RPBE, in our DFT code, 7 runs (112 to 113 atoms): 36 to 158 s each on one H200.", "a search for paths on the learned potential PET-MAD-S 1.6, 5 runs (113 atoms): 1,089 to 2,752 s each on 4 vCPUs (AMD EPYC).", "r²SCAN relaxations and elastic bands in our DFT code, for a guest in a void, 3 runs (113 atoms): 48 to 88 s each on one H100.", "searches for lower electronic states, and single points in r²SCAN, PBEsol and RPBE, in our DFT code (113 atoms): 121 s on one H100.", "r²SCAN relaxation of an element's crystal in our DFT code (1 atoms): 9 s on 8 vCPUs (AMD EPYC).", "PBEsol relaxation of an element's crystal in our DFT code (1 atoms): 7 s on 8 vCPUs (AMD EPYC).", "RPBE relaxation of an element's crystal in our DFT code (1 atoms): 7 s on 8 vCPUs (AMD EPYC).", "searches for lower electronic states, and single points in r²SCAN, PBEsol and RPBE, in our DFT code, 3 runs (112 atoms): 1,332 to 1,686 s each on 16 vCPUs (AMD EPYC)."]}